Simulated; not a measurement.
{"formula": "CsYHgSe3", "space_group": "Cmcm", "property": "relaxed structure and ground state", "method": {"name": "revPBE", "program": "dft", "in_general": "The crystal is relaxed with density functional theory in a plane-wave PAW code, using revPBE, a GGA functional, with spin. DFT starts from a learned potential's guess (PET-MAD or PET-OMat) where that lies near the starting structure, and from the starting structure too where the guess goes far. A few collinear magnetic orders are tried wherever a moment survives, and the relaxation keeps the starting symmetry unless such an order lowers it. All this is at 0 K, for perfectly ordered crystals, without zero-point energy, spin–orbit coupling, a Hubbard U or long-range dispersion forces."}, "values": {"volume_Å3_per_atom": 34.52, "density_g_per_cm3": 5.29, "formation_energy_eV_per_atom": -1.18, "band_gap_eV": 1.46, "least_direct_gap_eV": 1.46, "magnetic_order": "none"}, "structure": {"cell": {"a": 4.354, "b": 16.836, "c": 11.302}, "sites": [["Cs", "4c", 0, 0.2558, 0.25], ["Y", "4a", 0, 0, 0], ["Hg", "4c", 0, 0.5448, 0.25], ["Se", "4c", 0, 0.9416, 0.25], ["Se", "8f", 0, 0.3854, 0.5414]], "relaxed_in": "revPBE", "starting_structure": "a measured one from the Crystallography Open Database", "before_relaxation": {"space_group": "Cmcm", "cell": {"a": 4.223, "b": 15.839, "c": 10.997}, "sites": [["Cs", "4c", 0, 0.2563, 0.25], ["Y", "4a", 0, 0, 0], ["Hg", "4c", 0, 0.5472, 0.25], ["Se", "4c", 0, 0.9399, 0.25], ["Se", "8f", 0, 0.3784, 0.5416]]}}, "measured": ["Measured at 153 K: a = 4.223 Å, b = 15.839 Å and c = 10.997 Å (Mitchell et al., Inorganic Chemistry, 2003; COD 4313795). The relaxed volume is 12.6% larger. In the measured cell, the relaxed fractional coordinates put every atom within 0.12 Å of its measured place."], "notes_on_the_results": {"notes": ["Relaxed CsYHgSe₃: space group Cmcm, 12 atoms in the primitive cell, 34.52 Å³ per atom, 5.29 g/cm³", "Neighbours: Cs has 8 Se (2 at 3.81, 2 at 3.95 and 4 at 3.99 Å). Y has 6 Se (4 at 2.95 and 2 at 2.99 Å) [YSe₆ octahedron, angles 85 to 95°]. Hg has 4 Se (2 at 2.63 and 2 at 2.79 Å) [HgSe₄ tetrahedron, angles 103 to 127°]. Se1 has 2 Hg at 2.79 Å, 2 Y at 2.99 Å and 2 Cs at 3.81 Å. Se2 has 1 Hg at 2.63 Å, 2 Y at 2.95 Å and 3 Cs (1 at 3.95 and 2 at 3.99 Å). The shortest Y–Hg distance is 3.65 Å.", "Formation energy: −1.180 eV per atom, from bcc Cs (space group Im-3m), hcp Y (space group P6_3/mmc), fcc Hg (space group Fm-3m; revPBE puts this form 1 meV per atom lower than α-Hg) and trigonal Se (space group P3_121).", "Magnetism: no moments survive from a start with parallel spins.", "Band gap (revPBE): 1.46 eV, direct, at Γ."]}, "run_times": {"this_calculation": ["revPBE single point, 2 runs (12 atoms): 11 s (24 k-points, spin-polarised) and 12 s (120 k-points) on 4 vCPUs (AMD EPYC).", "revPBE relaxation (12 atoms, 24 k-points, 8 steps): 18 s on 4 vCPUs (AMD EPYC).", "revPBE single point with band energies, 2 runs (12 atoms, 24 k-points): 7 s (bands at 4 k-points) and 15 s (bands at 48 k-points) on 4 vCPUs (AMD EPYC).", "Together these used 4.2 vCPU-minutes."]}}